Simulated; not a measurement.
{"formula": "RaRuTeO6", "space_group": "P312", "property": "electric field gradients and quadrupole couplings", "method": {"name": "r²SCAN", "program": "dft", "known_error": "In our tests on 74 crystals, none a known magnet or with a U, 83 quadrupole couplings lay typically 10% from the measured ones, but small ones can be far off, and in four salts with nearly degenerate d orbitals Fe's Mössbauer splittings were mostly 1.6 to 3 times too large."}, "notes": ["The gradients are for atoms at rest. Vzz is the tensor's principal value of largest size. A coupling is the size of eQVzz/h, for the isotope's tabulated quadrupole moment Q (Stone, IAEA, INDC(NDS)-0833, 2021).", "Spin–orbit coupling is left out, which can move the gradients at and beside Te. In our tests it moved some heavy elements' by next to nothing, and Bi's in Bi₂Se₃ by over half.", "We haven't compared a gradient at Ra with measurement, so the known error doesn't cover it.", "The gradients are those of the magnetic state, whose order, uneven filling of the orbitals or slight distortion can give a site a gradient or an asymmetry that the structure's symmetry forbids. Where it makes a site's atoms differ, the largest is given. An NQR line leaves out the hyperfine field of that order, which would split it.", "The remaining notes are on the crystal's structure and ground state.", "Nearly all the compounds of Ra from which the hull is built are copies of like elements' compounds, so a missing competing phase is likelier than usual.", "The magnetic orders were compared without spin–orbit coupling, which is strong on Ru, and can change which is lowest.", "r²SCAN can choose the wrong magnetic order, or give one to a crystal that really has none."], "caution": "Some of these results are doubtful; see the notes after them.", "structure": {"cell": {"a": 5.289, "c": 5.94}, "sites": [["Ra", "1a", 0, 0, 0], ["Ru", "1d", "1/3", "2/3", 0.5], ["Te", "1f", "2/3", "1/3", 0.5], ["O", "6l", 0.3936, 0.0064, 0.6866]], "relaxed_in": "r²SCAN", "starting_structure": "a guess, made by putting other elements into another crystal's structure, with its cell estimated from like compounds, by learned potentials and a fit to DFT's volumes"}, "values": {"sites": {"Ra": {"Vzz_1e21_V_per_m2": -27.3, "asymmetry": 0.0}, "Ru": {"Vzz_1e21_V_per_m2": -18.4, "asymmetry": 0.0, "isotope": "101Ru", "quadrupole_coupling_size_MHz": 205, "highest_NQR_line_MHz": 61.4}, "Te": {"Vzz_1e21_V_per_m2": 4.98, "asymmetry": 0.0}, "O": {"Vzz_1e21_V_per_m2": 8.97, "asymmetry": 0.84, "Vzz_axis": "at 22° to its shortest bond (to Te)", "isotope": "17O", "quadrupole_coupling_size_MHz": 5.55, "highest_NQR_line_MHz": 1.51}}}, "ground_state": {"method": "r²SCAN", "program": "dft", "energy_above_hull_meV_per_atom": 0, "magnetic_order": "antiferromagnetic"}, "notes_on_the_results": {"notes": ["By Löwdin's projections, O's p orbital along the axis of Vzz holds 1.50 electrons, and the two across it 1.73 each on average. These counts move charge from anions to cations, so they compare only between sites with like neighbours, and to about 0.03 electron. In our tests such counts followed large changes of a gradient, but not always those of about 10%.", "Where the asymmetry is near 1, Vzz's sign and axis say little.", "The remaining notes are on the crystal's structure and ground state.", "Without a U, the gap in r²SCAN of a compound with moments on an open d shell can be several times too narrow."]}, "run_times": {"this_property": ["r²SCAN single point with electric field gradients (18 atoms, 196 k-points, spin-polarised): 14 s on 16 vCPUs (AMD EPYC).", "r²SCAN single point (18 atoms, 196 k-points, spin-polarised): 36 s on 16 vCPUs (Intel Xeon).", "Together these used 13 vCPU-minutes."]}}